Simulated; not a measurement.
{"formula": "MgWO4", "space_group": "P2/c", "property": "the electronic and static permittivities, Born charges and optical vibrations at Γ", "method": {"name": "the dielectric response, starting from the crystal as relaxed in r²SCANh", "program": "our DFT code", "run_in": "r²SCANh", "as_run": ["Our DFT code calculated the response to a field and the vibrations at Γ by perturbation theory in r²SCANh, for the relaxed crystal. The force constants come from a coarser k-mesh than usual, and are corrected by the change that r²SCAN shows between the two."], "by_quantity": ["birefringence: r²SCANh, of the electrons alone, at long wavelengths; in size", "refractive index: r²SCANh, of the electrons alone, at long wavelengths"], "in_general": "Perturbation theory gives the electronic permittivity and, except in most magnets, the Born charges. Where it can't take the ground state's functional, another stands in. Harmonic vibrations give the ions' part. Against measurements, r²SCAN's electronic permittivity was typically 5% off (HSE06's 2%), at worst 31% high or 66% low, and the top frequency 3%. Across 120 crystals, r²SCAN's static permittivity was typically 4% off below 20, and 21% above. Our DFT code gives the electrons' response and force constants. A repeat uses VASP. Our own scripts take slopes where runs give only forces or Berry phases, impose symmetry and sum rules, find the modes, and apply Gonze and Lee's formulas."}, "notes": ["Our DFT code calculated the response to a field and the vibrations at Γ by perturbation theory in r²SCANh, for the relaxed crystal. The force constants come from a coarser k-mesh than usual, and are corrected by the change that r²SCAN shows between the two."], "values": {"electronic_permittivity": 3.95, "static_permittivity": 13.1, "refractive_index": 1.987, "birefringence": 0.194, "lowest_optical_vibration_at_Γ_in_cm⁻¹": 99, "highest_vibration_at_Γ_without_the_longitudinal_shift_in_cm⁻¹": 938, "highest_vibration_at_Γ_with_the_longitudinal_shift_in_cm⁻¹": 942}, "structure": {"cell": {"a": 4.676, "b": 5.67, "c": 4.91, "beta": 90.54}, "sites": [["Mg", "2e", 0, 0.1715, 0.25], ["W", "2f", 0.5, 0.6827, 0.25], ["O", "4g", 0.2433, 0.123, 0.5998], ["O", "4g", 0.2844, 0.3927, 0.0631]], "relaxed_in": "r²SCANh", "starting_structure": "a measured one from the Crystallography Open Database"}, "notes_on_the_results": {"notes": ["Electronic permittivity ε∞, with the ions held: 3.84 along b, and from 3.62 to 4.39 in the plane of a and c, with a mean of 3.95. Well below the gap and above the vibrations, the mean gives a refractive index of 1.987, and the birefringence is 0.194.", "Born charges in e, as means over directions: Mg +2.62 (principal values +2.33, +2.46 and +3.08), W +5.80 (principal values +4.53, +5.59 and +7.28), O1 −2.02 (principal values −3.72, −1.29 and −1.04), O2 −2.20 (principal values −3.67, −1.91 and −1.00).", "Static permittivity, with the ions free and the cell held: 10.7 along b, and from 10.8 to 17.7 in the plane of a and c, with a mean of 13.1. Of the 9.13 that the ions add to the mean, 2.10 comes from the vibration at 249 cm⁻¹ (kinetic energy 76% O and 19% W), 1.14 from that at 306 cm⁻¹ (73% Mg and 19% O) and 0.98 from that at 576 cm⁻¹ (90% O and 10% W). The lowest vibration that adds 0.1 or more is at 199 cm⁻¹ (71% O and 23% Mg), and adds 0.44. The polar vibrations' mean frequency, weighted by what each adds and taken over inverse squares, is 307 cm⁻¹.", "Optical vibrations at Γ, without the longitudinal shift, run from 99 to 938 cm⁻¹, and number 33. The lowest one's kinetic energy is 90% W, and the highest one's 96% O. With the field that a long polar wave brings, the highest frequency in any direction is 942 cm⁻¹."]}, "run_times": {"this_calculation": ["Our DFT code, r²SCANh DFPT Γ-point phonons with their ground state (12 atoms, 36 k-points): 7.3 min on 16 vCPUs (Intel Xeon).", "Our DFT code, r²SCAN DFPT Γ-point phonons with their ground state, 2 runs (12 atoms): 99 s (72 k-points) and 1.9 min (36 k-points) on 16 vCPUs (Intel Xeon).", "Our DFT code, r²SCANh single point (12 atoms, 3×3×3 k-mesh): 8 s on 16 vCPUs (Intel Xeon).", "Our DFT code, r²SCANh DFPT permittivity and Born charges with their ground state, 2 runs (12 atoms): 1.9 min (3×3×3 k-mesh) and 4.5 min (72 k-points) on 16 vCPUs.", "Together these used 4.6 vCPU-hours."]}}